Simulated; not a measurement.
{"formula": "La3Ag4Sn2", "space_group": "C2/m", "property": "plasma frequency and Fermi velocity", "method": {"name": "r²SCAN", "program": "The DFT code and BoltzTraP2 26.3.1", "known_error": "In our tests on 28 metals, its plasma frequencies missed the measured ones by 13% in the median and were mostly too high, most of all in the magnets Fe and FeSn, at 1.7 and 2.6 times the measured."}, "notes": ["BoltzTraP2 interpolated the bands from 262 irreducible k-points. The sums over the Fermi surface are at 300 K, without spin–orbit coupling. The plasma frequency is Drude's, unscreened. All electrons are taken to have one mean free path λ, which isn't calculated. Correlations that make electrons heavier are left out."], "structure": {"cell": {"a": 11.525, "b": 4.763, "c": 9.339, "beta": 111.88}, "sites": [["La", "2a", 0, 0, 0], ["La", "4i", 0.3389, 0, 0.3291], ["Ag", "4i", 0.0675, 0, 0.4046], ["Ag", "4i", 0.2845, 0, 0.9533], ["Sn", "4i", 0.3854, 0, 0.7209]], "relaxed_in": "r²SCAN", "starting_structure": "a calculated one from the Alexandria database"}, "values": {"plasma_frequency_eV": 2.23, "rms_fermi_velocity_1e5_m_per_s": 4.27, "resistivity_times_mean_free_path_1e-16_ohm_m2": 45.2, "lowest_plasma_frequency_eV": 1.37, "highest_plasma_frequency_eV": 2.8, "resistivity_times_mean_free_path_along_best_axis_1e-16_ohm_m2": 30.1, "resistivity_times_mean_free_path_along_worst_axis_1e-16_ohm_m2": 99.5}, "ground_state": {"method": "r²SCAN", "program": "dft", "energy_above_hull_meV_per_atom": 32, "magnetic_order": "none"}, "notes_on_the_results": {"notes": ["The plasma frequency is 2.80 eV along b, 2.28 at 7° from [10−1] and 1.37 at 6° from [101], with a root mean square of 2.23. On their own k-mesh, these sums have 0.28 states per eV and atom at the Fermi level.", "The resistivity times λ is 30.1 × 10⁻¹⁶ Ω m² along b, 43.4 at 8° from [10−1] and 99.5 at 5° from [101], with a harmonic mean of 45.2."]}, "run_times": {"this_property": ["r²SCAN single point with band energies, 3 runs (9 atoms, 192 k-points): from 18 s (bands at 104 k-points) to 26 s (bands at 320 k-points) on 16 vCPUs (AMD EPYC), summing to 67 s.", "BoltzTraP2, band interpolation and Boltzmann transport, 2 runs (9 atoms, 6 bands): 3 s (104 irreducible k-points) and 4 s (262 irreducible k-points) on 4 vCPUs (AMD EPYC).", "Together these used 18 vCPU-minutes."]}}